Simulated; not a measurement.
{"formula": "Zr4NiP", "space_group": "P4/mcc", "property": "orbital make-up of the electronic states", "method": {"name": "r²SCAN, with Löwdin's projections of the states", "program": "our DFT code", "known_error": "In our tests on 61 crystals, our DFT code and VASP agreed within 0.05 eV on a centre and 1 point on a share nine times in ten, but another choice of orbitals often changes a share by 10 to 60% of itself, and typically moves a centre by 0.1 eV, or by 0.3 for an early metal's d and 0.7 for a metal's p."}, "notes": ["Our DFT code projects the states on free atoms' orbitals, made orthogonal by Löwdin's method, and our own script averages over energy, so counts and shares are approximate.", "A shell's centre is the mean energy of the middle 80% of its filled states, over all its element's atoms, and its marks are the means around their 10% and 90% points. Its count includes its share of the bonds, so a formally empty shell has one too.", "Energies are from the Fermi level, and states are counted down to −12 eV, or −17 for Zr 4d and P 3p. A shell may have gaps between its marks, so its centre is a mean and needn't be a level. Weight in a distant band can pull a mark far out, and the centre too.", "Densities of states are of both spins, and are converged to about 5%, except beside narrow peaks and in dips. Those at the Fermi level are averaged over about 0.1 eV, so beside a steep edge they take in its tail.", "The rest of the states lies in shells that aren't named, such as most elements' outer s, or in no orbital, as between the atoms. Most metals' empty p shells aren't projected on, so their neighbours' counts and shares take in part of that weight."], "structure": {"cell": {"a": 6.45, "c": 5.35}, "sites": [["Zr", "8m", 0.1589, 0.3384, 0], ["Ni", "2a", 0, 0, 0.25], ["P", "2c", 0.5, 0.5, 0.25]], "relaxed_in": "r²SCAN", "starting_structure": "a calculated one from the Materials Project"}, "values": {"filled_shells": {"Zr 4d": {"electrons_per_atom": 3.1, "centre_eV": -1.65, "lower_mark_eV": -4.3, "upper_mark_eV": -0.3}, "Ni 3d": {"electrons_per_atom": 8.8, "centre_eV": -2.33, "lower_mark_eV": -3.0, "upper_mark_eV": -1.2}, "P 3p": {"electrons_per_atom": 3.6, "centre_eV": -4.22, "lower_mark_eV": -6.4, "upper_mark_eV": -1.8}}, "states_at_the_fermi_level_per_eV_per_atom": 0.84, "mean_states_per_eV_per_atom_in_ranges_from_the_fermi_level": {"−1.5 to 0 eV": 0.99, "−0.3 to 0 eV": 0.9, "0 to 0.3 eV": 0.71, "0 to 1.5 eV": 0.77}, "shares_at_the_fermi_level_percent": {"Zr 4d": 78, "Ni 3d": 6, "P 3p": 2, "the rest": 14}, "states_at_the_fermi_level_per_eV_per_atom_of_its_element": {"Zr 4d": 0.98, "Ni 3d": 0.31, "P 3p": 0.11}}, "ground_state": {"method": "r²SCAN", "program": "our DFT code", "energy_above_hull_meV_per_atom": 84, "magnetic_order": "none"}, "notes_on_the_results": {"notes": ["Within 1.5 eV of the Fermi level the density of states, per eV and atom and averaged over about 0.1 eV, is highest (1.34) at −0.55 eV. It stays above half of that from −1.28 to +1.18 eV. Within 1.5 eV of the Fermi level it is lowest (0.56) at the upper end of that range."]}, "run_times": {"this_property": ["Our DFT code, r²SCAN single point with density of states (12 atoms, 252 k-points, 1,200-point k-mesh for the density of states): 21 s on 16 vCPUs (AMD EPYC)."]}}